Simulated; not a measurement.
{"formula": "Cu2SiSe3", "space_group": "Cc", "property": "point defect", "of": {"defect": "Mg on Cu's site", "site": ["Cu", "4a", 0, 0.0867, 0]}, "method": {"name": "r²SCAN supercell at one k-point, searched from several starting structures in PBEsol, corrected for its size, and set against HSE06's band edges", "program": "VASP 6.6.1, with our DFT code for the band edges and the permittivity, and pydefect 0.10.1 for the correction", "known_error": "Twenty donors' levels were 0.15 eV from measured ones on average, but the seven deeper than 0.1 eV were 0.4 off and the worst 1.4; formation energies were 0.5 eV off for Schottky and Frenkel pairs, nearly all in halides, and a like calculation of neutral oxygen vacancies was 0.8 eV off."}, "notes": ["Charges from +1 to −1 were calculated, in a supercell of 48 atoms whose images lie 10.2 Å apart. There, at one mean-value k-point, away from Γ, VASP relaxed nine defect structures with PBEsol, and then, with r²SCAN, the best at each charge that the defect held. A relaxation stops, often at its first step in the second functional, once it is predicted to gain under 4 meV more in the first or 8 meV in the second, and that gain is counted. One that runs out of steps may have up to 50 meV left. The size correction (after Kumagai and Oba) uses a static permittivity of 11.2 to 13.8 by axis. Of two sites it is on the one that is lowest at a charge of +1, by 0.03 eV in PBEsol. Its other charges were started only there, and on another site its levels may differ.", "A DX centre isn't ruled out, since the search has missed that deep state of charge −1 in other such donors. Only the nearest neighbours are listed, so longer bonds may be left out.", "The remaining notes are on the crystal's structure and ground state.", "r²SCAN puts Cu's and Ag's filled d levels too high, so such a compound's gap is typically 0.6 to 1.1 eV too narrow, and can close."], "structure": {"cell": {"a": 6.676, "b": 11.727, "c": 6.681, "beta": 108.48}, "sites": [["Cu", "4a", 0, 0.0867, 0], ["Cu", "4a", 0.0088, 0.2548, 0.5013], ["Si", "4a", 0.0262, 0.4151, 0.0227], ["Se", "4a", 0.3828, 0.4152, 0.1217], ["Se", "4a", 0.3876, 0.0786, 0.143], ["Se", "4a", 0.3875, 0.2418, 0.6251]], "relaxed_in": "r²SCAN", "starting_structure": "a calculated one from the Materials Project"}, "values": {"host_band_gap_eV": 1.4, "stable_charges": [1, 0], "transition_levels": [{"charges": "+1/0", "above_valence_band_eV": 1.38, "below_conduction_band_eV": 0.01, "kind": "shallow donor"}], "formation_energy_with_fermi_level_at_valence_band_top_eV": {"+1": 0.25, "0": 1.64, "-1": 3.26}, "formation_energy_with_fermi_level_in_mid_gap_eV": 0.95, "growth_for_these_energies": {"favours_the_defect": "most", "chemical_potentials_from_elements_at_0_K_eV": {"Mg": -2.38, "Cu": -0.02}, "in_equilibrium_with": ["the phases into which the crystal would decompose, in its place", "solid Cu₄Si from our own calculations", "solid SiSe₂ (structure by analogy)", "solid Mg₂SiSe₄ from the Materials Project"]}}, "ground_state": {"method": "r²SCAN", "program": "our DFT code", "energy_above_hull_meV_per_atom": 19, "magnetic_order": "none"}, "notes_on_the_results": {"notes": ["Aligned by the mean electrostatic potential, HSE06's valence-band top lies 0.57 eV below r²SCAN's, and its conduction-band bottom 0.14 eV above r²SCAN's, whose gap is 0.68 eV with the supercell's settings. Unless it is said below, a deep level stays put while those edges move, so its depth changes by that edge's shift.", "The level (+1/0) is shallow: no deeper state of its electron was found by a search that began in PBEsol, and a hydrogen-like model with a calculated band mass of 0.15 free-electron masses binds it by roughly 0.014 eV. No negative state was found to be stable in the gap (though the crossing (+1/−1) lies only 0.11 eV inside the conduction band).", "At a charge of +1, it has 4 Se at 2.50 to 2.59 Å, where Cu had 4 Se at 2.39 to 2.46 Å.", "At a charge of −1 it or the atoms near it can rearrange, but the best such structure that was found misses being stable by 0.23 eV where it comes nearest: it has 4 Se at 2.47 to 2.66 Å, where Cu had 4 Se at 2.39 to 2.46 Å.", "These energies put the crystal 19 meV per atom above its competing phases of other formulas, which is within the functional's error, so it is taken as level with them, which narrows the chemical potentials' range or fixes them."]}, "run_times": {"this_property": ["Our DFT code, r²SCAN single point (12 atoms, 36 k-points): 16 s on 4 vCPUs (AMD EPYC).", "Our DFT code, HSE06 single point with band energies (12 atoms, 4×4×4 k-mesh, bands at 1 k-point): 2.0 min on 16 vCPUs (AMD EPYC).", "Our DFT code, r²SCAN single point with band energies (12 atoms, 80 k-points, bands at 4 k-points): 26 s on 4 vCPUs (AMD EPYC).", "Our DFT code, r²SCAN DFPT Γ-point phonons, permittivity and Born charges with their ground state (12 atoms, 180 k-points, 180-point k-mesh for the density and further k-points of its own for the field's response): 3.1 min on 16 vCPUs (AMD EPYC).", "pydefect, finite-size charge corrections, 12 runs: 2 to 3 s each on 4 vCPUs (AMD EPYC), summing to 25 s.", "Its runs, timed or not, include those on the perfect crystal, and any on an element, but not those behind its hull of competing phases."]}}